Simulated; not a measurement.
{"formula": "Sc3Mn2Ge3", "space_group": "P6_3/mcm", "property": "relaxed structure and formation energy", "method": {"name": "r²SCAN", "program": "dft", "known_error": "On magnetic metals in our tests, it missed measured formation enthalpies by 0.08 eV per atom and volumes by 2% on average. Its competing phases and elements may have used any of our builds. Put on one zero, their energies agreed within 0.13 meV per atom in nine of ten, but about one magnetic run in fifty ended in another state."}, "notes": ["A learned potential took the relaxation's first steps, and DFT finished it. No distortion of lower symmetry was looked for, except any that an order of spins or orbitals brings, so the crystal may be unstable against one.", "The hull is built from a list of measured and predicted phases of these elements, in the same method. Most of those were relaxed by a learned potential and then loosely by DFT, which in a few left the potential's cell as it was.", "In our tests the cohesive energies of 22 transition metals missed by 0.4 eV per atom on average, and a compound carries its elements' errors in proportion.", "The states at the Fermi level are averaged over about 0.1 eV.", "The formation energy is relative to hcp Sc (ferromagnetic in r²SCAN, unlike the real metal; the moments lower that metal by about 40 meV per Sc atom), antiferromagnetic δ-Mn (lower in r²SCAN than its usual form) and diamond Ge.", "r²SCAN can give a metal moments that are too large, or that the real one lacks, and can choose the wrong order."], "values": {"formation_energy_eV_per_atom": -0.63, "energy_above_hull_meV_per_atom": 109, "cohesive_energy_eV_per_atom": 4.4, "band_gap_eV": 0.0, "states_at_fermi_level_per_eV_per_atom": 0.56, "unenhanced_sommerfeld_coefficient_mJ_per_K2_per_mol_of_atoms": 1.31, "density_g_per_cm3": 5.36, "volume_Å3_per_atom": 17.92, "magnetic_order": "antiferromagnetic", "kind_of_order_is_decided_in_this_method": true, "net_moment_μB_per_formula_unit": 0.0, "dimensions_of_bonding": 3, "is_polar": false, "nearest_neighbours_Å": {"Sc–Ge": 2.72, "Mn–Mn": 2.74}, "neighbours": {"Sc": "5 Ge (2 at 2.72, 1 at 2.74 and 2 at 2.99 Å), 4 Mn at 3.29 Å and 6 Sc (2 at 3.32 and 4 at 3.34 Å)", "Mn": "2 Mn at 2.74 Å, 6 Ge at 2.74 Å and 6 Sc at 3.29 Å", "Ge": "5 Sc (2 at 2.72, 1 at 2.74 and 2 at 2.99 Å), 4 Mn at 2.74 Å and 2 Ge at 3.14 Å"}, "lowest_mixture_of_other_formulas": [{"formula": "ScMnGe", "space_group": "Pnma", "share_of_atoms": 0.75, "formation_energy_eV_per_atom": -0.687, "structure_is_by_analogy": true}, {"formula": "ScGe", "space_group": "Cmcm", "share_of_atoms": 0.25, "formation_energy_eV_per_atom": -0.895, "structure_is_from": "the Materials Project"}], "energy_above_that_mixture_meV_per_atom": 109}, "structure": {"cell": {"a": 7.775, "c": 5.478}, "sites": [["Sc", "6g", 0.2463, 0, 0.25], ["Mn", "4d", "1/3", "2/3", 0], ["Ge", "6g", 0.5993, 0, 0.25]], "relaxed_in": "r²SCAN", "before_relaxation": {"source": "a calculated one from the Alexandria database", "space_group": "P6_3/mcm", "cell": {"a": 7.693, "c": 5.259}, "sites": [["Sc", "6g", 0.2459, 0, 0.25], ["Mn", "4d", "1/3", "2/3", 0], ["Ge", "6g", 0.598, 0, 0.25]]}}, "notes_on_the_results": {"notes": ["Another structure of this formula, one built by analogy in space group Cmcm, lies 84 meV per atom below the crystal. That structure has a formation energy of −0.714 eV per atom and 17.9 Å³ per atom, and is listed with 16 atoms in its primitive cell. On its own mesh of k-points, that structure's gap is zero in r²SCAN."]}, "run_times": {"relaxation_and_ground_state": ["The learned potential PET-OMat, first guess at the structure, which DFT may not use (16 atoms): 7 s on 4 vCPUs (AMD EPYC).", "r²SCAN single point, 5 runs (16 atoms, spin-polarised): from 29 s (45 k-points) to 67 s (175 k-points, light settings) on 4 vCPUs (Intel Xeon), summing to 3.9 min.", "r²SCAN single point, 14 runs (spin-polarised): from 12 s (16 atoms, 175 k-points, light settings) to 99 s (32 atoms, 126 k-points, light settings) on 16 vCPUs (Intel Xeon), summing to 10 min.", "r²SCAN relaxation, 2 runs (16 atoms, 175 k-points, spin-polarised): 34 s (8 steps) and 34 s (5 steps) on 16 vCPUs (Intel Xeon).", "r²SCAN single point with band energies (16 atoms, 441 k-points, bands at 96 k-points, spin-polarised): 82 s on 16 vCPUs (Intel Xeon).", "Together these used 3.7 vCPU-hours."]}}